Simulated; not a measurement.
{"step": "CH3N(C)CH2C* → CH3N(C)CHC* + H*", "face": "Ni(111)", "about": "Part of a network of reactions for the thermal atomic layer deposition of Ni on itself. The slab was cut from the crystal at rev-vdW-DF2's lattice (a = 3.497 Å), and is 6.1 Å thick, with its lowest 50% of atoms held. It's a magnet in rev-vdW-DF2, with up to 0.7 μB on an atom, and the learned potentials that proposed its structures take no spin. In rev-vdW-DF2's tests of this slab with Cl, CO and an adatom, a finer k-mesh than the energies' moved an energy of adsorption by up to 0.01 eV (0.8%), a wider cell (where the site was the same) by 0.007 eV (0.4%), and more held layers by 0.01 eV (0.6%), where the percentages are of those energies' mean size. r²SCAN+rVV10 makes the clean slab a stronger magnet than rev-vdW-DF2 does (0.81 μB an atom against 0.65), and can stand apart on it: counted from CH₄ and H₂, it puts a C atom 0.48 eV higher, against at most 0.13 on the pure metals without spin.", "method": "Plane-wave PAW DFT in our DFT code. rev-vdW-DF2 made the structures and vibrations, from starts that learned potentials proposed, and r²SCAN+rVV10, optB88-vdW and RPBE are single points on those structures. optB88-vdW is close kin to rev-vdW-DF2, so their agreement shows little, and RPBE has no dispersion, so it binds large fragments too weakly. A star marks what is adsorbed. Each fragment is alone in its cell on a clean face, where a film that grows is crowded and rough. Energies are electronic, with no zero-point energy unless they say so. The slab is Ni64, with its lowest 32 atoms held, in a cell of 0.85 nm² by 22.5 Å, with a dipole correction. Its k-mesh is 2×2 shifted for structures and 3×3 shifted for energies, which are extrapolated from a Gaussian smearing of 0.2 eV. Each energy had a search for lower electronic states. rev-vdW-DF2's also tested for a magnet, and the other methods have spin only where it found one. Wavenumbers are with the slab held still, so by the reduced mass the stretch of a bond to one of its atoms is too low, by up to about half where that atom is much the lighter. Reactants and products are each at their lowest found, and apart, from runs that aren't among those timed here. Atoms count as bonded within 1.22 times the sum of their covalent radii plus 0.1 Å, and hollows of different stacking aren't told apart.", "search": "The learned potential PET-MAD began 18 scans and 40 guesses with the bonds half made, and refined the lowest, which it also tried at 24 other places. Another learned potential climbed from 32 copies of the lowest tops. DFT tried 3 of the lowest paths, and a lower one may exist. Moves between sites and conformers are taken to be faster than the step. One calculator jumped between all these structures, which is the likely cause of any warning on its trajectory's energy.", "known_errors": ["Against 15 barriers of small molecules on Ru, Rh, Ir and NiAl, derived from measurements (three are those of functionals that match molecular beams, one of them RPBE), the mean absolute error was 0.41 eV (46% of the mean size) in rev-vdW-DF2, 0.50 (55%) in r²SCAN+rVV10, 0.35 (39%) in optB88-vdW and 0.16 (18%) in RPBE. On average rev-vdW-DF2 put the 7 from the gas 0.56 eV (77%) too low, the 5 splittings on the surface 0.29 eV (31%) too low and the 3 recombinations 0.28 eV (22%) too high. In rev-vdW-DF2, 29 differences between them of over 0.2 eV (0.87 on average) were 58% off, and 86% had the right sign. So rev-vdW-DF2 missed our pass mark (0.2 eV and 25%, with differences under 50% off and 85% right in sign). RPBE met it. Trends between faces are barely tested. No measured case had a halogen, a precursor or a large ligand, or was on Mo or a silicide.", "A random 162 steps were searched again on PET-MAD alone, about three times as hard and from another seed. In rev-vdW-DF2 its top was over 0.1 eV lower (about 14% of a typical barrier) in 24, and that much higher in 11. Only 10 of the lower ones were converged saddles that lead to the products, and those were at most 0.5 eV lower.", "As a test of the program alone, VASP made r²SCAN+rVV10 single points on the same structures for 1099 steps of smaller fragments without spin. Its barriers differed from our DFT code's by a mean 0.004 eV (0.6% of their mean size), and by at most 0.03."], "outcome": "The top is a saddle that was converged on DFT's forces, with a negative curvature along its mode. DFT relaxations from its two sides gave the structures before and after it. Those could stop at 0.05 eV/Å, so either may be a shelf and no true minimum.", "top_above_the_reactants_eV": {"rev-vdW-DF2": 0.94, "r²SCAN+rVV10": 0.89, "optB88-vdW": 1.0, "RPBE": 1.13, "range": "0.24 eV, 24% of their mean size (0.11 eV without RPBE)"}, "reaction_energy_eV": {"rev-vdW-DF2": -0.02, "r²SCAN+rVV10": -0.06, "optB88-vdW": 0.01, "RPBE": 0.07, "range": "0.13 eV, of values near zero (0.07 eV without RPBE)", "signs": "differ, but only by RPBE's"}, "rates": {"about": "By transition-state theory, at kT/h over the highest in free energy of the top and the two sides, with no tunnelling, diffusion or count of equivalent paths. Where two fragments meet, a constant is per site, and is to be multiplied by both coverages. The adsorbate's atoms vibrate harmonically on a rigid slab, with imaginary modes and those under 50 cm⁻¹ raised to that, which understates the entropy of what is loosely bound.", "°C": [200, 300, 400], "forward": {"rev-vdW-DF2_zero_point_change_to_the_top_eV": -0.16, "rev-vdW-DF2_prefactor_over_the_top_at_300_°C_per_s": "3.0e+12", "log10_rate_constant_per_s": {"rev-vdW-DF2": [4.1, 5.6, 6.7], "r²SCAN+rVV10": [4.6, 6.0, 7.0], "optB88-vdW": [3.4, 5.0, 6.2], "RPBE": [2.0, 3.9, 5.2], "range": [2.6, 2.1, 1.8], "range_without_RPBE": [1.2, 1.0, 0.8]}}, "backward": {"rev-vdW-DF2_zero_point_change_to_the_top_eV": -0.03, "rev-vdW-DF2_prefactor_over_the_top_at_300_°C_per_s": "3.0e+12", "log10_rate_constant_per_s": {"rev-vdW-DF2": [2.5, 4.3, 5.6], "r²SCAN+rVV10": [2.6, 4.4, 5.6], "optB88-vdW": [2.2, 4.0, 5.3], "RPBE": [1.4, 3.3, 4.7], "range": [1.2, 1.1, 0.9], "range_without_RPBE": [0.4, 0.4, 0.3]}}}, "in_rev-vdW-DF2": {"apart": {"CH3N(C)CH2C*": "C to 3 Ni (×2)", "CH3N(C)CHC*": "C to 3 Ni (×2)", "H*": "H to 3 Ni"}, "along_the_path": {"before": {"eV_against_the_top_on_the_structures_mesh": -0.94, "parting_C2–H4_Å": 1.11, "bonded": "C to 3 Ni (×2)"}, "top": {"eV_against_the_top_on_the_structures_mesh": 0.0, "parting_C2–H4_Å": 1.56, "bonded": "C to 3 Ni (×2); C to 1 Ni; H to 1 Ni"}, "after": {"eV_against_the_top_on_the_structures_mesh": -0.89, "parting_C2–H4_Å": 3.23, "bonded": "C to 3 Ni (×2); H to 3 Ni"}}, "at_the_top": {"bonds_to_the_slab_Å": {"C1–Ni(s)": [1.8, 1.86, 1.92], "C2–Ni(s)": [2.35], "H4–Ni(s)": [1.59], "C6–Ni(s)": [1.84, 1.87, 1.89]}, "own_bonds_Å": {"C1–C2": 1.44, "C2–N5": 1.41, "N5–C6": 1.38, "N5–C7": 1.46}, "bader_charge_e": -0.69, "bader_charges_e": {"C1": -0.43, "C2": 0.34, "N5": -1.06, "C6": 0.01, "C7": 0.33}, "work_function_eV": {"clean": 5.33, "with_it": 4.15}, "d_band_centre_of_the_bonded_atoms_when_clean_eV": -1.46, "moment_of_the_cell_μB": {"clean": 41.45, "with_it": 38.6}, "largest_move_of_a_slab_atom_Å": 0.18, "wavenumbers_cm-1": "988i 95 152 166 189 290 328 372 427 468 501 598 682 718 901 954 1035 1089 1128 1202 1234 1333 1406 1430 1443 1527 2918 3005 3043 3052", "structure_Å": "C1 0.00 0.00 1.22; C2 0.55 -0.78 2.30; H3 0.00 -1.04 3.20; H4 0.47 -2.17 1.58; N5 1.95 -0.58 2.43; C6 2.49 -0.18 1.23; C7 2.72 -1.33 3.41; H8 3.76 -0.96 3.39; H9 2.72 -2.41 3.16; H10 2.30 -1.18 4.41; Ni(s) 1.30 0.64 0.04; Ni(s) 0.02 -1.60 0.16; Ni(s) -1.25 0.64 0.09; Ni(s) 2.61 -1.57 -0.04; Ni(s) 3.79 0.60 0.18"}}, "run_times": ["a search for a fragment's poses with the learned potential PET-MAD (74 atoms): 674 s on 16 vCPUs (AMD EPYC).", "a search for a step's saddles with the learned potential PET-MAD (74 atoms): 738 s on 16 vCPUs (Intel Xeon).", "rev-vdW-DF2 search for a saddle and its ends in our DFT code, with the learned potential PET-MAD choosing the steps, 2 runs (74 atoms): 1,598 to 1,656 s each on 16 vCPUs (Intel Xeon).", "rev-vdW-DF2 relaxation of a slab in our DFT code (64 atoms): 78 s on 16 vCPUs (AMD EPYC).", "rev-vdW-DF2 single point on a slab in our DFT code, with a search for lower electronic states, 3 runs (64 to 74 atoms): 145 to 243 s each on 16 vCPUs (AMD EPYC, Intel Xeon).", "r²SCAN+rVV10 single point on a slab in our DFT code, with a search for lower electronic states, 2 runs (64 to 74 atoms): 550 to 642 s each on 16 vCPUs (AMD EPYC, Intel Xeon).", "optB88-vdW single point on a slab in our DFT code, with a search for lower electronic states, 2 runs (64 to 74 atoms): 158 to 408 s each on 16 vCPUs (AMD EPYC).", "RPBE single point on a slab in our DFT code, with a search for lower electronic states, 2 runs (64 to 74 atoms): 150 to 316 s each on 16 vCPUs (AMD EPYC, Intel Xeon).", "searches for saddles and their ends with a learned potential, and not DFT (74 atoms): 14 s on one shared H100.", "rev-vdW-DF2 force constants of an adsorbate by finite differences in our DFT code, 2 runs (74 atoms): 629 to 868 s each on 16 vCPUs (AMD EPYC)."]}